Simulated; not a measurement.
{"formula": "Ag2HgSnTeS3", "space_group": "Cm", "property": "electric field gradients and quadrupole couplings", "method": {"name": "r²SCAN+rVV10", "program": "dft", "known_error": "These runs use's own PAW data, which differ from the ground state's."}, "notes": ["The gradients are for atoms at rest. Vzz is the tensor's principal value of largest size. A coupling is the size of eQVzz/h, for the isotope's tabulated quadrupole moment Q (Stone, IAEA, INDC(NDS)-0833, 2021). A site's number counts its element's sites in the structure's order.", "Spin–orbit coupling is left out, which can move the gradients at and beside Hg, Sn and Te. In our tests it moved some heavy elements' by next to nothing, and Bi's in Bi₂Se₃ by over half.", "We haven't compared a gradient at Hg with measurement, so the known error doesn't cover it.", "The remaining notes are on the crystal's structure and ground state.", "The ground state's two gaps alone don't show whether spin–orbit coupling has inverted the bands.", "r²SCAN+rVV10 puts Cu's and Ag's filled d levels too high, so such a compound's gap is typically 0.6 to 1.1 eV too narrow, and can close."], "caution": "Some of these results are doubtful; see the notes after them.", "values": {"sites": {"Ag": {"Vzz_1e21_V_per_m2": 6.28, "asymmetry": 0.7}, "Hg": {"Vzz_1e21_V_per_m2": 11.9, "asymmetry": 0.7, "Vzz_axis": "at 63° to its shortest bond (to S)", "isotope": "201Hg", "quadrupole_coupling_size_MHz": 111, "highest_NQR_line_MHz": 59.9}, "Sn": {"Vzz_1e21_V_per_m2": -0.97, "asymmetry": 0.23}, "Te": {"Vzz_1e21_V_per_m2": -45.7, "asymmetry": 0.71}, "S1": {"Vzz_1e21_V_per_m2": -12.0, "asymmetry": 0.91, "isotope": "33S", "quadrupole_coupling_size_MHz": 20.2, "highest_NQR_line_MHz": 11.4}, "S2": {"Vzz_1e21_V_per_m2": 9.99, "asymmetry": 0.57, "isotope": "33S", "quadrupole_coupling_size_MHz": 16.8, "highest_NQR_line_MHz": 8.82}}}, "structure": {"cell": {"a": 8.442, "b": 8.134, "c": 7.342, "beta": 124.2}, "sites": [["Ag", "4b", 0, 0.2044, 0], ["Hg", "2a", 0.4563, 0, 0.4686], ["Sn", "2a", 0.9549, 0, 0.4647], ["Te", "2a", 0.3464, 0, 0.7571], ["S", "2a", 0.8304, 0, 0.6904], ["S", "4b", 0.3539, 0.2621, 0.2219]], "relaxed_in": "r²SCAN+rVV10", "starting_structure": "a calculated one from the Open Quantum Materials Database"}, "ground_state": {"method": "r²SCAN+rVV10", "program": "dft", "energy_above_hull_meV_per_atom": 49, "magnetic_order": "none"}, "notes_on_the_results": {"notes": ["Where the asymmetry is near 1, Vzz's sign and axis say little."]}, "run_times": {"this_property": ["r²SCAN+rVV10 single point with electric field gradients (8 atoms, 180 k-points): 42 s on 4 vCPUs (Intel Xeon)."]}}